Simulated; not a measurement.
{"formula": "Pr2Ni2I", "space_group": "Cmcm", "property": "Bader charges", "method": {"name": "r²SCAN+rVV10, with Bader's analysis of the density", "program": "our DFT code", "known_error": "In our tests on ten compounds of lanthanides with 4f in the core, our DFT code's charge on the lanthanide was 0.03 to 0.08 e higher than VASP's, and no other element's differed by more."}, "notes": ["A Bader charge is not an oxidation state: in a salt it's usually smaller, and in an alloy it also counts how the atoms share the space.", "Our own script averages the atoms' charges, and gives any maximum of the density on a bond between two like atoms of a non-metal or metalloid to those atoms.", "Electrons between the atoms, as in an electride, count as an atom's unless the density has a maximum there.", "The values leave out spin–orbit coupling.", "The remaining notes are on the crystal's structure and ground state.", "Pr is calculated as trivalent, with its 4f electrons held in the core, so their moment and levels are left out. Its PAW file is pslibrary's, regenerated with an added f projector that was set by agreement with VASP."], "caution": "The crystal's structure or ground state is in some doubt; see the notes after the results.", "structure": {"cell": {"a": 4.058, "b": 7.037, "c": 17.431}, "sites": [["Pr", "8f", 0, 0.0212, 0.1054], ["Ni", "8f", 0, 0.3335, 0.5004], ["I", "4c", 0, 0.3509, 0.25]], "relaxed_in": "r²SCAN+rVV10", "starting_structure": "a calculated one from the Materials Project"}, "values": {"mean_charges_e": {"Pr": 1.38, "Ni": -0.96, "I": -0.84}, "mean_basin_volumes_Å3": {"Pr": 23.2, "Ni": 18.7, "I": 40.7}}, "ground_state": {"method": "r²SCAN+rVV10", "program": "our DFT code", "energy_above_hull_meV_per_atom": 0, "magnetic_order_without_4f_moments": "ferromagnetic", "kind_of_order_is_decided_in_this_method": false}, "notes_on_the_results": {"notes": ["The remaining notes are on the crystal's structure and ground state.", "The crystal's relaxation began in space group P6_3/mmc with 10 atoms in the primitive cell, and didn't keep that symmetry.", "The magnetic order is undecided, since the lowest states are too close to rank with confidence. DFT often gives a metal weak moments, outside its 4f shells, that the real one lacks, so this one's may not be real."]}, "run_times": {"this_property": ["Our DFT code, r²SCAN+rVV10 single point with Bader charges (20 atoms, 216 k-points, spin-polarised): 2.8 min on 16 vCPUs (AMD EPYC)."]}}